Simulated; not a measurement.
{"formula": "La2Sc2Si2N", "space_group": "I4/mmm", "property": "magnetic moments under pressure", "method": {"name": "r²SCAN, from cells of slightly less and more volume with the shape and atoms relaxed, at 0 K", "program": "dft", "known_error": "In our tests of r²SCAN on three strongly magnetic metals, the net moment's fall with pressure was within 12% of the measured one in two of them, but three times too small in YFe₂, and in 29 crystals whose d ln m/d ln V was 1 or more, another meta-GGA found no magnetic order in half, and typically differed by a factor of two in the rest."}, "notes": ["The remaining notes are on the crystal's structure and ground state.", "r²SCAN can give a metal moments that are too large, or that the real one lacks, and can choose the wrong order."], "caution": "The crystal's structure or ground state is in some doubt; see the notes after the results.", "structure": {"cell": {"a": 4.375, "c": 16.041}, "sites": [["La", "4e", 0, 0, 0.168], ["Sc", "4c", 0, 0.5, 0], ["Si", "4e", 0, 0, 0.3773], ["N", "2a", 0, 0, 0]], "relaxed_in": "r²SCAN", "starting_structure": "a guess, made by putting other elements into another crystal's structure, and relaxing or resizing it with learned potentials"}, "values": {"log_moment_slope_with_log_volume": 1.02, "hydrostatic_bulk_modulus_GPa": 82.7}, "ground_state": {"method": "r²SCAN", "program": "dft", "energy_above_hull_meV_per_atom": 0, "magnetic_order": "ferromagnetic", "kind_of_order_is_decided_in_this_method": false}, "notes_on_the_results": {"notes": ["With 2% less and more volume (steps of 0.02 in ln V), and the shape and atoms relaxed, in the same magnetic order, the pressure changes by +1.73 and −1.58 GPa, which is a bulk modulus of 82.7 GPa. Each 1% of volume changes a by 0.28% and c by 0.45%.", "The integral of the spin density's size, which is 0.15 μB per atom, changes by −1.95% when squeezed and by +2.14% when stretched, so d ln m/d ln V is 1.02. The net moment changes by −0.017 and +0.016 μB per formula unit.", "The remaining notes are on the crystal's structure and ground state.", "The magnetic order is undecided, since a rougher run with opposed spins, which are slight within the atomic spheres, ended near or below parallel spins and wasn't followed up."]}, "run_times": {"this_property": ["r²SCAN relaxation in a fixed cell, 5 runs (7 atoms, 576 k-points, spin-polarised): from 12 s (1 step) to 20 s (4 steps) on 16 vCPUs (AMD EPYC), summing to 79 s."]}}